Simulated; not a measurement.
{"formula": "Y2SiO5", "space_group": "C2/c", "property": "core-level shift in X-ray photoemission", "of": {"line": "Y 3d", "reference": "yttrium, in space group 194"}, "method": {"name": "r²SCAN without spin–orbit coupling, with a core electron taken out of one atom in a supercell of 96 atoms, and the valence electrons relaxed (ΔSCF). Our own script subtracts the reference crystal's result", "program": "VASP 6.6.1, with our DFT code and pydefect 0.10.1 for a charged supercell's images", "known_error": "In our tests on 16 lines of oxides with a gap, 11 shifts were 0.4 to 1.5 eV above the measured ones, by 1.1 on average, and the others, which were Ti's and those of the narrow-gap Bi₂O₂Se, were up to 0.8 below them."}, "notes": ["The hole leaves the supercell charged. The screening part includes a correction of +0.57 eV for its periodic images, with the electrons' permittivity of 3.3 to 3.4 that our DFT code gives in r²SCAN.", "Counted from the valence band's top, as the known error's measurements of such crystals are too, a shift tells as much of that top as of the atom's charge. Counted from the Fermi level, as most spectra are, the line would lie higher by up to that top's real distance from the conduction band. The top is r²SCAN's, whose error differs between kinds of state, so a small shift between two crystals with unlike tops may be the functional's.", "The sites of Y are numbered as the structure lists them, and a value without a site is the mean over its atoms.", "A positive shift is a higher binding energy than the reference's. The initial-state part is from the level's depth in the ground state, and the screening part is positive where the hole is screened less well than in the reference. Satellites, vibrations and surfaces are left out.", "The level's depth is from the crystal's own cell, and the screening part from two runs of the supercell with the same settings, with the hole and without. There the hole's atom is a species of its own, and the others may have softer PAW files.", "The reference was calculated at its measured structure.", "The remaining notes are on the crystal's structure and ground state.", "The gap in r²SCAN is typically 20 to 30% too narrow, by our tests."], "structure": {"cell": {"a": 14.434, "b": 6.736, "c": 10.424, "beta": 122.21}, "sites": [["Y", "8f", 0.0366, 0.2446, 0.4652], ["Y", "8f", 0.1415, 0.1237, 0.8351], ["Si", "8f", 0.1814, 0.4094, 0.3076], ["O", "8f", 0.0179, 0.0955, 0.8976], ["O", "8f", 0.0896, 0.4984, 0.1419], ["O", "8f", 0.1191, 0.2131, 0.3203], ["O", "8f", 0.2037, 0.1465, 0.6752], ["O", "8f", 0.2005, 0.4322, 0.9375]], "relaxed_in": "r²SCAN", "starting_structure": "a measured one from the Crystallography Open Database"}, "values": {"binding_energy_from_the_valence_band_top_eV": 155.08, "binding_energy_shift_eV": -0.72, "initial_state_part_eV": -3.35, "screening_part_eV": 2.63, "binding_energy_from_the_valence_band_top_by_site_eV": {"Y1": 155.2, "Y2": 154.95}, "binding_energy_shift_by_site_eV": {"Y1": -0.6, "Y2": -0.85}, "initial_state_part_by_site_eV": {"Y1": -3.19, "Y2": -3.51}, "screening_part_by_site_eV": {"Y1": 2.6, "Y2": 2.66}, "counted_from": "the valence band's top", "reference_counted_from": "the Fermi level"}, "ground_state": {"method": "r²SCAN", "program": "our DFT code", "energy_above_hull_meV_per_atom": 0, "magnetic_order": "none"}, "run_times": {"this_property": ["Our DFT code, r²SCAN DFPT permittivity and Born charges with their ground state (32 atoms, 30 k-points): 5.3 min on 16 vCPUs (AMD EPYC).", "pydefect, image-charge correction: 2 s on 4 vCPUs (AMD EPYC).", "Its runs, timed or not, include those on its reference."]}}